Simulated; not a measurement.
{"formula": "Ta3Te2S4", "space_group": "P3m1", "property": "magnetic ground state among collinear orders", "method": {"name": "r²SCAN+rVV10", "program": "dft", "known_error": "On metals with no moment on V to Ni or in an f shell in our tests, it told rightly whether a magnet has a net moment or is an antiferromagnet in 4 of 7, gave moments to 7 of 18 that have no magnetic order, and made weak magnets' moments several times too large. Its competing phases and elements may have used any of our builds. Put on one zero, their energies agreed within 0.13 meV per atom in nine of ten, but about one magnetic run in fifty ended in another state."}, "notes": ["The moments are spins alone, and a site's is that within a sphere whose radius is about 0.4 of its atom's shortest bond.", "A label such as Ta1 counts that element's sites, in the structure's order.", "The values with spin–orbit coupling rest on a further run, with no atom moved and the spins started along c. All the others leave it out.", "The magnetic orders were compared without spin–orbit coupling, which is strong on Ta, and can change which is lowest.", "r²SCAN+rVV10 can give a metal moments that are too large, or that the real one lacks, and can choose the wrong order."], "caution": "Some of these results are doubtful; see the notes after them.", "structure": {"cell": {"a": 3.388, "c": 20.205}, "sites": [["Ta", "1a", 0, 0, 0], ["Ta", "1a", 0, 0, 0.3624], ["Ta", "1b", "1/3", "2/3", 0.6647], ["Te", "1b", "1/3", "2/3", 0.0979], ["Te", "1b", "1/3", "2/3", 0.9019], ["S", "1a", 0, 0, 0.589], ["S", "1a", 0, 0, 0.7411], ["S", "1b", "1/3", "2/3", 0.2861], ["S", "1b", "1/3", "2/3", 0.4382]], "relaxed_in": "r²SCAN+rVV10", "starting_structure": "a calculated one from the Alexandria database"}, "values": {"magnetic_order": "ferrimagnetic", "kind_of_order_is_decided_in_this_method": false, "net_moment_μB_per_formula_unit": 0.45, "magnetisation_T": 0.026, "site_moments_μB": {"Ta1": -0.3, "Ta2": 0.31, "Ta3": 0.3, "Te1": -0.11, "Te2": -0.11}, "spin_polarisation_at_fermi_level_percent": -55, "with_spin_orbit": {"sizes_of_spin_moments_μB": {"Ta": {"from": 0.0, "to": 0.26}}, "net_spin_moment_μB_per_formula_unit": 1.13}, "without_it_on_the_same_k_points": {"sizes_of_spin_moments_μB": {"Ta": 0.3}, "net_spin_moment_μB_per_formula_unit": 0.46}, "list_of_orders": [{"order": "the ground state's order (spins opposed in none of the Ta2–Ta3 pairs at 6.41 Å, all of the Ta1–Ta3 pairs at 7.05 Å and all of the Ta1–Ta2 pairs at 7.34 Å)", "energy_meV_per_magnetic_atom": -1.8}, {"order": "spins opposed in none of the Ta2–Ta3 pairs at 6.41 Å, all of the Ta1–Ta3 pairs at 7.05 Å and none of the Ta1–Ta2 pairs at 7.34 Å", "energy_meV_per_magnetic_atom": -1.0}, {"order": "spins opposed in none of the Ta2–Ta3 pairs at 6.41 Å, none of the Ta1–Ta3 pairs at 7.05 Å and all of the Ta1–Ta2 pairs at 7.34 Å", "energy_meV_per_magnetic_atom": -0.9}, {"order": "parallel spins", "energy_meV_per_magnetic_atom": 0}]}, "ground_state": {"method": "r²SCAN+rVV10", "program": "dft", "energy_above_hull_meV_per_atom": 118}, "notes_on_the_results": {"notes": ["By their coarse meshes of k-points, the list's energies can be several meV off.", "The polarisation is averaged over about 0.1 eV, and is negative since it favours the minority spin.", "The magnetic order is undecided, since the lowest states are too close to rank with confidence. One of them has opposed spins and no net moment, and the values are for another. Spins are parallel out to 6.78 Å, and opposed in all of the Ta1–Ta3 pairs at 7.05 Å and in none of the Ta2–Ta3 pairs at 7.25 Å.", "This is the lowest state found from 23 collinear starts. The list's distances and energies, per Ta, are from rougher runs with fewer k-points, on the structure relaxed from parallel spins. With the two compared states relaxed and with the full k-points, this state lies 1.6 meV per Ta below parallel spins. The list leaves out further states, from −0.5 up.", "Spin–orbit coupling takes the ground state's density of states at the Fermi level from 0.62 to 0.83 per eV per atom. So large a change may come from a sharp peak, and is then unreliable."]}}